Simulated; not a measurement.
{"formula": "Tl2AgSbBr6", "space_group": "P2_1/c", "property": "Bader charges", "method": {"name": "r²SCAN+rVV10, with Bader's analysis of the density", "program": "our DFT code", "known_error": "In our tests on over 100 crystals, our DFT code's and VASP's mean charges of an element differed by 0.01 e in the median, and by about 0.3 e at most, in perchlorates, where our DFT code's match a calculation with all the electrons."}, "notes": ["A Bader charge is not an oxidation state: in a salt it's usually smaller, and in an alloy it also counts how the atoms share the space.", "Our own script averages the atoms' charges, and gives any maximum of the density on a bond between two like atoms of a non-metal or metalloid to those atoms.", "The values leave out spin–orbit coupling.", "The remaining notes are on the crystal's structure and ground state.", "r²SCAN+rVV10 puts Cu's and Ag's filled d levels too high, so such a compound's gap is typically 1 to 2 eV too narrow, and can close."], "values": {"mean_charges_e": {"Tl": 0.71, "Ag": 0.55, "Sb": 1.4, "Br": -0.56}, "mean_basin_volumes_Å3": {"Tl": 31.1, "Ag": 19.4, "Sb": 20.4, "Br": 35.1}}, "structure": {"cell": {"a": 7.23, "b": 7.977, "c": 12.93, "beta": 123.03}, "sites": [["Tl", "4e", 0.209, 0.0937, 0.7498], ["Ag", "2a", 0, 0, 0], ["Sb", "2d", 0.5, 0, 0.5], ["Br", "4e", 0.1329, 0.1866, 0.4552], ["Br", "4e", 0.28, 0.6917, 0.4576], ["Br", "4e", 0.3473, 0.0119, 0.2488]], "relaxed_in": "r²SCAN+rVV10", "starting_structure": "a calculated one from the Alexandria database"}, "ground_state": {"method": "r²SCAN+rVV10", "program": "our DFT code", "energy_above_hull_meV_per_atom": 4, "magnetic_order": "none"}, "run_times": {"this_property": ["Our DFT code, r²SCAN+rVV10 single point with Bader charges (20 atoms, 72 k-points): 26 s on 16 vCPUs (Intel Xeon)."]}}